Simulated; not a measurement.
{"formula": "MgCd3Se4", "space_group": "P-43m", "property": "point defect", "of": {"defect": "Cd on Mg's site"}, "method": {"name": "r²SCAN+rVV10 supercell at one k-point, searched from several starting structures in PBEsol, corrected for its size, and set against HSE06's band edges", "program": "VASP 6.6.1, with our DFT code for the band edges and the permittivity, and pydefect 0.10.1 for the correction", "known_error": "This sort of defect wasn't checked systematically, but donors' levels deeper than 0.1 eV were 0.4 eV from measured ones on average, and anion vacancies' 0.6 eV; formation energies were 0.5 eV off for Schottky and Frenkel pairs, nearly all in halides, and a like calculation of neutral oxygen vacancies was 0.8 eV off."}, "notes": ["Charges from +2 to −2 were calculated, in a supercell of 48 atoms whose images lie 10.5 Å apart. There, at one mean-value k-point, away from Γ, VASP relaxed 14 defect structures with PBEsol, and then, with r²SCAN+rVV10, the best at each charge that the defect held. A relaxation stops, often at its first step in the second functional, once it is predicted to gain under 4 meV more in the first or 8 meV in the second, and that gain is counted. One that runs out of steps may have up to 50 meV left. The size correction (after Kumagai and Oba) uses a static permittivity of 8.8.", "An electron that might trap itself beside it wasn't sought. Only the nearest neighbours are listed, so longer bonds may be left out.", "The remaining notes are on the crystal's structure and ground state.", "The gap in r²SCAN+rVV10 is typically 20 to 30% too narrow, by our tests."], "caution": "Some of these results are doubtful; see the notes after them.", "structure": {"cell": {"a": 6.057}, "sites": [["Mg", "1a", 0, 0, 0], ["Cd", "3c", 0, 0.5, 0.5], ["Se", "4e", 0.2446, 0.2446, 0.2446]], "relaxed_in": "r²SCAN+rVV10", "starting_structure": "a calculated one from the Open Quantum Materials Database"}, "values": {"host_band_gap_eV": 2.04, "stable_charges": [0], "transition_levels": [], "formation_energy_with_fermi_level_at_valence_band_top_eV": {"+2": 0.83, "0": -0.03}, "formation_energy_with_fermi_level_in_mid_gap_eV": -0.03, "growth_for_these_energies": {"favours_the_defect": "most", "chemical_potentials_from_elements_at_0_K_eV": {"Cd": 0.0, "Mg": -1.49}, "in_equilibrium_with": ["the phases into which the crystal would decompose, in its place", "solid CdSe from the Materials Project"]}}, "ground_state": {"method": "r²SCAN+rVV10", "program": "our DFT code", "energy_above_hull_meV_per_atom": 8, "magnetic_order": "none"}, "notes_on_the_results": {"notes": ["Aligned by the mean electrostatic potential, HSE06's valence-band top lies 0.28 eV below r²SCAN+rVV10's, and its conduction-band bottom 0.21 eV above r²SCAN+rVV10's, whose gap is 1.54 eV with the supercell's settings. Unless it is said below, a deep level stays put while those edges move, so its depth changes by that edge's shift.", "The defect is neutral at every Fermi level, with no level in the gap. No positive state was found to be stable in the gap (though the crossing (+2/0) lies only 0.43 eV inside the valence band).", "At a charge of 0, it has 4 Se at 2.65 Å, where Mg had 4 Se at 2.57 Å.", "These energies put the crystal 8 meV per atom above its competing phases of other formulas, which is within the functional's error, so it is taken as level with them, which narrows the chemical potentials' range or fixes them.", "With the Fermi level at the valence-band top, the formation energy is 3.47 eV at a charge of −1 and 7.27 eV at −2. By these runs those charges are never stable, and in a larger cell the defect may not keep them.", "When neutral it costs about nothing, so it mixes freely with the host."]}, "run_times": {"this_property": ["Our DFT code, r²SCAN single point, 2 runs (8 atoms): 5 s (54 k-points) and 8 s (256 k-points) on 4 vCPUs.", "Our DFT code, r²SCAN single point with band energies, 3 runs (8 atoms): from 3 s (54 k-points, bands at 2 k-points) to 10 s (5×5×5 k-mesh, bands at 4 k-points) on 4 vCPUs, summing to 23 s.", "Our DFT code, HSE06 single point (8 atoms, 54 k-points): 14 s on 16 vCPUs (AMD EPYC).", "Our DFT code, r²SCAN DFPT Γ-point phonons, permittivity and Born charges with their ground state (8 atoms, 5×5×5 k-mesh, further k-points of its own for the field's response): 40 s on 16 vCPUs (AMD EPYC).", "pydefect, finite-size charge corrections, 16 runs: 2 to 3 s each on 4 vCPUs (AMD EPYC), summing to 43 s.", "Its runs, timed or not, include those on the perfect crystal, and any on an element, but not those behind its hull of competing phases."]}}